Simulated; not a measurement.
{"formula": "La2ZnMnO6", "space_group": "P2_1/c", "property": "orbital make-up of the electronic states", "method": {"name": "r²SCAN+U (U = 1.7 eV on Mn), with Löwdin's projections of the states", "program": "our DFT code", "known_error": "In our tests on eleven compounds of Cr to Ni, VASP's U, which acts on other orbitals than our DFT code's, gave the d states 1 to 9 points more of the valence edge, in one made the lowest empty state another band's, and moved the d states' centre up by up to 0.4 eV and the anion's p down by up to 0.6 in the five where those were compared, while another choice of orbitals often changes a share by 10 to 60% of itself."}, "notes": ["Our DFT code projects the states on free atoms' orbitals, made orthogonal by Löwdin's method, and our own script averages over energy, so counts and shares are approximate.", "A shell's centre is the mean energy of the middle 80% of its filled states, over all its element's atoms, and its marks are the means around their 10% and 90% points. Its count includes its share of the bonds, so a formally empty shell has one too.", "What a shell has below the lowest energy that is counted, as in the 2s bands of N, O and F, is left out, so its count can be short.", "In our tests against measurement (in arXiv:1505.05245 and arXiv:2007.11150), r²SCAN put the d states of Zn and Cd 1.6 to 3.2 eV too high.", "Energies are from the valence-band top, and states are counted down to −12 eV, or −17 for Zn 3d. A shell may have gaps between its marks, so its centre is a mean and needn't be a level. Weight in a distant band can pull a mark far out, and the centre too.", "The U lowers the filled states of the shell that it acts on and raises the empty ones, so these figures depend on its size.", "The shares of the highest filled and the lowest empty state are means over any states that are degenerate with them. Those within 0.3 eV can differ, since a flatter band nearby can outweigh that state.", "The rest of the states lies in shells that aren't named, such as most elements' outer s, or in no orbital, as between the atoms. Most metals' empty p shells aren't projected on, so their neighbours' counts and shares take in part of that weight.", "The d shell of La is wide enough to take in part of the neighbours' states, so its weight in the filled states can be too high.", "The f shell of La is empty in the free atom, so its count is mixed in from other states, and its weight in the filled states depends much on the projection.", "The remaining notes are on the crystal's structure and ground state.", "In our tests on oxides, the gap in r²SCAN with a U missed measured ones by 0.5 eV on average, and was about as often too wide as too narrow.", "r²SCAN+U can choose the wrong magnetic order, or give one to a crystal that really has none."], "structure": {"cell": {"a": 5.529, "b": 5.511, "c": 9.534, "beta": 125.23}, "sites": [["La", "4e", 0.2557, 0.0271, 0.7499], ["Zn", "2a", 0, 0, 0], ["Mn", "2d", 0.5, 0, 0.5], ["O", "4e", 0.1892, 0.0113, 0.2607], ["O", "4e", 0.2712, 0.7121, 0.038], ["O", "4e", 0.3288, 0.2305, 0.0388]], "relaxed_in": "r²SCAN+U (U = 1.7 eV on Mn)", "starting_structure": "a guess, made by putting other elements into another crystal's structure, and relaxing or resizing it with learned potentials"}, "values": {"filled_shells": {"La 5d": {"electrons_per_atom": 1.1, "centre_eV": -2.71, "lower_mark_eV": -5.0, "upper_mark_eV": -1.0}, "La 4f": {"electrons_per_atom": 0.2, "centre_eV": -1.77, "lower_mark_eV": -4.2, "upper_mark_eV": -0.6}, "Zn 3d": {"electrons_per_atom": 9.9, "centre_eV": -4.55, "lower_mark_eV": -5.4, "upper_mark_eV": -1.9}, "Mn 3d": {"electrons_per_atom": 4.8, "centre_eV": -3.65, "lower_mark_eV": -5.3, "upper_mark_eV": -0.9}, "O 2p": {"electrons_per_atom": 4.9, "centre_eV": -2.24, "lower_mark_eV": -5.0, "upper_mark_eV": -0.5}}, "shares_within_0.3_eV_of_the_valence_band_top_percent": {"O 2p": 83, "Zn 3d": 10, "Mn 3d": 2, "La 5d": 1, "La 4f": 1, "the rest": 3}, "shares_within_0.3_eV_of_the_conduction_band_bottom_percent": {"Mn 3d": 51, "O 2p": 32, "La 5d": 2, "La 4f": 2, "Zn 3d": 1, "the rest": 13}, "shares_of_the_highest_filled_state_percent": {"O 2p": 86, "Zn 3d": 11, "the rest": 3}, "shares_of_the_lowest_empty_state_percent": {"Mn 3d": 53, "O 2p": 27, "La 4f": 2, "La 5d": 2, "Zn 3d": 1, "the rest": 16}}, "ground_state": {"method": "r²SCAN+U", "program": "our DFT code", "energy_above_hull_meV_per_atom": 0, "magnetic_order": "antiferromagnetic"}, "run_times": {"this_property": ["Our DFT code, r²SCAN+U single point with density of states (40 atoms, 60 k-points, 350-point k-mesh for the density of states, spin-polarised): 8.9 min on 16 vCPUs (AMD EPYC)."]}}